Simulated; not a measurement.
{"formula": "Sc3Sn", "space_group": "P6_3/mmc", "property": "relaxed structure and formation energy", "method": {"name": "r²SCAN", "program": "dft", "known_error": "On alloys and other crystals with few anions or none in our tests, it missed measured formation enthalpies by 0.05 eV per atom and volumes by 1.5% on average. Its competing phases and elements may have used one too. Put on one zero, their energies agreed within 0.13 meV per atom in nine of ten, but about one magnetic run in fifty ended in another state."}, "notes": ["A learned potential took the relaxation's first steps, and DFT finished it. No distortion of lower symmetry was looked for, except any that an order of spins or orbitals brings, so the crystal may be unstable against one.", "The values with spin–orbit coupling rest on a further run, with no atom moved and the spins started along c. All the others leave it out.", "The hull is built from a list of measured and predicted phases of these elements, in the same method. Most of those were relaxed by a learned potential and then loosely by DFT, which in a few left the potential's cell as it was.", "In our tests the cohesive energies of 22 transition metals missed by 0.4 eV per atom on average, and a compound carries its elements' errors in proportion.", "The states at the Fermi level are averaged over about 0.1 eV.", "The formation energy is relative to hcp Sc (ferromagnetic in r²SCAN, unlike the real metal; the moments lower that metal by about 40 meV per Sc atom) and grey Sn.", "The relaxed crystal is itself among the listed phases, one from the Materials Project.", "r²SCAN puts grey tin, the reference for Sn, about 0.1 eV per atom too far below white tin, the metal (against the real difference in Mehl et al., arXiv:2010.07168). So a metal's formation energy can be about 0.1 eV too high for each Sn atom, as our fit to measured intermetallics also finds, with a wide scatter. That changes its energy above the hull only where elemental Sn is a competing phase.", "r²SCAN can give a metal moments that are too large, or that the real one lacks, and can choose the wrong order."], "values": {"formation_energy_eV_per_atom": -0.509, "energy_above_hull_meV_per_atom": 0, "cohesive_energy_eV_per_atom": 4.35, "band_gap_eV": 0.0, "states_at_fermi_level_per_eV_per_atom": 0.49, "unenhanced_sommerfeld_coefficient_mJ_per_K2_per_mol_of_atoms": 1.15, "density_g_per_cm3": 4.62, "volume_Å3_per_atom": 22.79, "magnetic_order": "ferromagnetic", "kind_of_order_is_decided_in_this_method": true, "net_moment_μB_per_formula_unit": 2.38, "formation_energy_with_spin_orbit_eV_per_atom": -0.509, "band_gap_with_spin_orbit_eV": 0.0, "states_at_fermi_level_with_spin_orbit_per_eV_per_atom": 0.5, "dimensions_of_bonding": 3, "is_polar": false, "nearest_neighbours_Å": {"Sc–Sc": 3.14, "Sc–Sn": 3.17}, "neighbours": {"Sc": "8 Sc (2 at 3.14, 4 at 3.20 and 2 at 3.23 Å) and 4 Sn (2 at 3.17 and 2 at 3.18 Å) [anticuboctahedron]", "Sn": "12 Sc (6 at 3.17 and 6 at 3.18 Å) [anticuboctahedron]"}, "lowest_mixture_of_other_formulas": [{"formula": "Sc5Sn3", "space_group": "P6_3/mcm", "share_of_atoms": 0.667, "formation_energy_eV_per_atom": -0.753, "structure_is_from": "the Materials Project"}, {"formula": "Sc", "share_of_atoms": 0.333}], "energy_above_that_mixture_meV_per_atom": -8}, "structure": {"cell": {"a": 6.364, "c": 5.197}, "sites": [["Sc", "6h", 0.8309, 0.6618, 0.25], ["Sn", "2c", "1/3", "2/3", 0.25]], "relaxed_in": "r²SCAN", "before_relaxation": {"source": "a calculated one from the Materials Project", "space_group": "P6_3/mmc", "cell": {"a": 6.374, "c": 5.199}, "sites": [["Sc", "6h", 0.8309, 0.6618, 0.25], ["Sn", "2c", "1/3", "2/3", 0.25]]}}, "notes_on_the_results": {"notes": ["Learned potentials relaxed some other structures of this formula and put them higher, and DFT didn't calculate them, so one may still be lower. The nearest are in space groups Pm-3m and I4/mmm, and are estimated to lie about 25 and 40 meV per atom higher."]}, "run_times": {"relaxation_and_ground_state": ["The learned potential PET-MAD, first guess at the structure, which DFT may not use (8 atoms): 10 s on 4 vCPUs (AMD EPYC).", "r²SCAN single point, 5 runs (8 atoms): from 9 s (288 k-points, light settings) to 31 s (640 k-points, spin-polarised) on 4 vCPUs (AMD EPYC), summing to 98 s.", "r²SCAN single point, 5 runs (16 atoms, spin-polarised): from 9 s (144 k-points, light settings) to 20 s (320 k-points) on 16 vCPUs (AMD EPYC), summing to 75 s.", "r²SCAN relaxation, 2 runs (spin-polarised): 10 s (8 atoms, 252 k-points, 5 steps) and 22 s (16 atoms, 144 k-points, 4 steps) on 16 vCPUs (AMD EPYC).", "r²SCAN single point, 2 runs (8 atoms, 288 k-points, spin-polarised, light settings): 49 s to 8.2 min each on 4 vCPUs (AMD EPYC).", "r²SCAN single point (16 atoms, 144 k-points, spin-polarised, light settings): 2.9 min on 16 vCPUs (AMD EPYC).", "r²SCAN single point with band energies (8 atoms, 640 k-points, bands at 136 k-points, spin-polarised): 16 s on 16 vCPUs (AMD EPYC).", "r²SCAN single point with density of states (8 atoms, 150 k-points, 1,200-point k-mesh for the density of states, spin-polarised): 9 s on 16 vCPUs (AMD EPYC).", "r²SCAN+SOC single point with density of states (8 atoms, 150 k-points, 1,200-point k-mesh for the density of states): 64 s on 16 vCPUs (AMD EPYC).", "Together these used 2.4 vCPU-hours."]}}